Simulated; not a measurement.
{"formula": "Ga2S3", "space_group": "Cc", "property": "relaxed structure and formation energy", "method": {"name": "r²SCAN", "program": "dft", "known_error": "On compounds other than oxides and halides in our tests, it missed measured formation enthalpies by 0.06 eV per atom and volumes by 1.6% on average. Its competing phases and elements may have used one too. Put on one zero, their energies agreed within 0.13 meV per atom in nine of ten, but about one magnetic run in fifty ended in another state."}, "notes": ["A learned potential took the relaxation's first steps, and DFT finished it. No distortion of lower symmetry was looked for, except any that an order of spins or orbitals brings, so the crystal may be unstable against one.", "The hull is built from a list of measured and predicted phases of these elements, in the same method. Most of those were relaxed by a learned potential and then loosely by DFT, which in a few left the potential's cell as it was.", "A label such as Ga1 counts that element's sites, in the structure's order.", "The formation energy is relative to α-Ga and orthorhombic S₈.", "The gap in r²SCAN is typically 20 to 30% too narrow, by our tests."], "values": {"formation_energy_eV_per_atom": -0.813, "energy_above_hull_meV_per_atom": 0, "cohesive_energy_eV_per_atom": 3.72, "band_gap_eV": 2.33, "gap_is_direct": true, "least_direct_gap_eV": 2.33, "density_g_per_cm3": 3.56, "volume_Å3_per_atom": 21.97, "magnetic_order": "none", "dimensions_of_bonding": 3, "is_polar": true, "nearest_neighbours_Å": {"Ga–S": 2.2}, "neighbours": {"Ga1": "4 S at 2.20 to 2.33 Å [GaS₄ tetrahedron, angles 103 to 116°]", "Ga2": "4 S at 2.20 to 2.33 Å [GaS₄ tetrahedron, angles 106 to 115°]", "S1": "3 Ga (1 at 2.31 and 2 at 2.33 Å)", "S2": "2 Ga at 2.20 Å (107° apart)", "S3": "3 Ga (1 at 2.31 and 2 at 2.32 Å)"}, "shortest_distances_of_other_pairs_Å": {"Ga–Ga": 3.54}, "lowest_mixture_of_other_formulas": [{"formula": "Ga7S10", "space_group": "R32", "share_of_atoms": 0.971, "formation_energy_eV_per_atom": -0.804, "structure_is_by_analogy": true}, {"formula": "S", "share_of_atoms": 0.029}], "energy_above_that_mixture_meV_per_atom": -32}, "measured": ["Measured at 294 K: a = 11.107 Å, b = 6.395 Å, c = 7.021 Å and β = 121.17° (Zeitschrift für Kristallographie - New Crystal Structures 216, 327, 2001; COD 8101056). The relaxed volume is 3.0% larger. In the measured cell, the relaxed fractional coordinates put every atom within 0.06 Å of its measured place.", "The measured enthalpy of formation is −1.07 eV per atom, at 298 K, taken here to be of the form with space group Cc (quoted by Stevanović et al., Physical Review B, 2012).", "The measured bulk modulus is 47 ± 5 GPa, at room temperature, by x-ray diffraction under pressure, on a powder (Gallego-Parra et al., Physical Chemistry Chemical Physics, 2021).", "The measured heat capacity is 22.52 J/(K·mol of atoms), at 298.15 K, by relaxation and Tian–Calvet calorimetry (Růžička et al., Materials, 2024).", "The measured standard entropy is 28.56 J/(K·mol of atoms), at 298.15 K, from low-temperature heat capacities (Růžička et al., Materials, 2024).", "A measured enthalpy of formation is usually for about 298 K, and from the elements in their standard states. It includes zero-point motion and the heat that the compound and its elements take up from 0 K, which a calculated formation energy leaves out.", "Measured: band gap 3.4 eV.", "Measured: band gap 2.8 eV.", "Measured: band gap 3.05 eV (monoclinic, single crystal, 300 K, thermoreflectance).", "Measured: band gap 3.2 eV.", "Measured: cohesive energy 3.92 eV per atom (heats of formation).", "Measured: density 3.65 g/cm³ (298 K).", "Measured: density 3.74 g/cm³ (α, monoclinic).", "Measured: density 3.7 g/cm³ (monoclinic, 298 K).", "Measured: formation enthalpy -516.3 kJ/mol (298 K).", "Measured: formation enthalpy -122.8 kcal/mol (298 K).", "Measured: formation enthalpy -516 kJ/mol (298 K, thermochemical tables).", "Measured: volume 21.34 Å³/atom (294 K, diffraction)."], "structure": {"cell": {"a": 11.254, "b": 6.459, "c": 7.059, "beta": 121.07}, "sites": [["Ga", "4a", 0, 0.0663, 0], ["Ga", "4a", 0.159, 0.4024, 0.4902], ["S", "4a", 0.0304, 0.4128, 0.1076], ["S", "4a", 0.202, 0.0894, 0.6343], ["S", "4a", 0.3631, 0.4129, 0.117]], "relaxed_in": "r²SCAN", "before_relaxation": {"source": "a measured one from the Crystallography Open Database", "space_group": "Cc", "cell": {"a": 11.107, "b": 6.395, "c": 7.021, "beta": 121.17}, "sites": [["Ga", "4a", 0, 0.0679, 0], ["Ga", "4a", 0.1581, 0.4023, 0.4905], ["S", "4a", 0.0262, 0.416, 0.1072], ["S", "4a", 0.2053, 0.0861, 0.6318], ["S", "4a", 0.3625, 0.4075, 0.1157]]}}, "notes_on_the_results": {"notes": ["Through its 4 S, each Ga shares corners with 7 Ga (Ga–S–Ga 103 to 113°).", "Another structure of this formula, one from the Materials Project in space group Imm2, lies 3 meV per atom above the crystal, which counts as a tie, and has nearly the same volume.", "The relaxed crystal is itself among the listed phases, one from the Materials Project, and the Materials Project or the COD lists a sample in its space group.", "No moments survive from a start with parallel spins.", "The band gap is direct, at Γ."]}, "run_times": {"relaxation_and_ground_state": ["r²SCAN single point, 2 runs (10 atoms): 12 s (48 k-points, spin-polarised) and 15 s (180 k-points) on 4 vCPUs (AMD EPYC).", "r²SCAN relaxation (10 atoms, 48 k-points, 5 steps): 12 s on 4 vCPUs (AMD EPYC).", "r²SCAN single point with band energies (10 atoms, 48 k-points, bands at 108 k-points): 8 s on 16 vCPUs (AMD EPYC).", "r²SCAN single point with band energies (10 atoms, 48 k-points, bands at 14 k-points): 11 s on 4 vCPUs (AMD EPYC).", "Together these used 5.5 vCPU-minutes."]}}